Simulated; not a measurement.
{"property": "capture of carriers at a defect's level", "host": "wurtzite AlN", "formula": "AlN", "space_group": "P6_3mc", "defect": "Ta on a site of Al", "symbol": "Ta_Al", "level": "(+2/+1)", "series": ["Capture at the levels of Ta_Al in wurtzite AlN", "Capture at the (+2/+1) level of Ta_Al in wurtzite AlN, alone and with a neighbouring defect", "Capture at the (+2/+1) level of defects on a site of Al in wurtzite AlN", "Capture at the (+2/+1) level of Ta on a cation's site, in several hosts"], "method": "Every value is calculated by DFT, and not measured, in our plane-wave PAW DFT code. Each is under its method's name: the screened hybrid HSE06; DD-r²SCAN, which is r²SCAN with a share of 1/ε∞ = 0.236 of unscreened exact exchange; the middle-range hybrid HISS; or plain r²SCAN, whose gap is too narrow. The cell has 160 sites, on r²SCAN's lattice, with one mean-value k-point and smooth cutoffs centred on 480 eV (HSE06 and HISS) and 510 eV (DD-r²SCAN and r²SCAN). Each charge's start came from a search of many sites, shapes and spins in r²SCAN and HSE06. HSE06 relaxed those starts. To find two states that a downhill path joins, one charge's structure is then given the other charge and relaxed. Each method relaxed both states at those spins, and followed each along the line through the minima, with closed shells kept unpolarised. Lower electronic states were searched for at both minima's structures, and not at the other points. The points take a looser SCF tolerance than the default, which moved a test's energy by under 0.2 meV. Where the carrier leaves its orbital on the defect, the difference of the two curves is extended as a straight line. Levels have Kumagai and Oba's correction (Phys. Rev. B 89, 195205), and count from that method's own band edges. The ions beyond the cell are added, as a second vibration that a point charge displaces, to the relaxation energies, Huang–Rhys factors, light, barriers and cross-sections. Cross-sections follow Alkauskas, Yan and Van de Walle (Phys. Rev. B 90, 075202), on each method's anharmonic curves. All take HSE06's electron–phonon coupling with the bands within 26 meV of the edge, uncorrected for the cell's charge, and a point charge's Sommerfeld factor at HSE06's harmonic mean mass. That analysis is by our own code. There is no spin–orbit coupling, dispersion term, vibrational entropy or narrowing of the gap by vibrations.", "lab_check": {"result": "This kind missed most of the marks that were set before it was compared with measurements. Only its levels passed. The figures are HSE06's, mostly for Si, Ge and GaN, and no gate oxide or silicon nitride was checked.", "levels": "Passed in HSE06 and DD-r²SCAN, and missed in the other two. 55 of 57 were found, and missed by 0.13 eV on average (10% of the gap), and by up to 0.67. DD-r²SCAN's missed by 0.13, HISS's by 0.18 and r²SCAN's by 0.28. Differences within a host missed by 0.14 eV, which is 90% of their mean size, though those over 0.2 eV had the right sign in 93% of pairs. The only three in oxides (Ga₂O₃ and ZnO) were all about 0.4 eV too shallow (34 to 71% of their depth). HSE06's gaps of GaN and AlN are 8% too narrow, and the other hybrids' 5 to 16% too wide. Oxides' gaps may be further off.", "relaxation_energies": "Missed. 20 were too large by 0.17 eV on average (53% of the measured mean), as an offset and not a factor, and the other hybrids' were larger still. In GaN about 0.07 eV of that comes from how the measured ones are defined. Changes within a host were good to 28%, and those over 0.1 eV had the right sign in 96% of pairs. Ten phonon energies were 37% too low, largely as they leave out the ions beyond the cell.", "light": "Missed. All 16 energies were too low, by 0.45 eV on average (17%; DD-r²SCAN's missed by 12% and HISS's by 11%) and by up to 1.3 in ZnO, though changes over 0.2 eV within a host all had the right sign. Ten widths in GaN were within 11% on average, but their order was unreliable.", "cross_sections": "Missed badly. 30 of 44 got a value. The 16 that release under three times their relaxation energy were off by a median factor of 10, and by up to 10⁵. The other 14 were off by a median factor of about 6,000, and by up to 10¹⁰ or more, nearly all too low, as were all 7 at attractive centres.", "barriers": "Missed. The cross-sections' own had a value for only 11, which missed by 0.02 eV on average, or as much as their size. Of the 16 classical barriers on the curves, 8 were under 0.1 eV, and the rest were 0.12 to 2.3 eV. So a high barrier or a small cross-section here doesn't show that the real capture is slow."}, "known_error": "A random sample, of 69 levels of 25 defects, was repeated in HSE06 in a cell about twice as large, at one k-point. In gaps over 2 eV the levels moved by 0.3% of the gap on average, the relaxation energies by 1.5% of their mean and the barriers by 5% of theirs. In narrower gaps those were 1.3%, 7% and 27%, the last mostly in a few cases. Cross-sections typically moved under twofold, but at worst by over 10⁵ (in Ge). By the later, fuller set of those repeats, about one in nine distances between the minima, and one in seven Huang–Rhys factors, moved by 10% or more. Searching 26 crossings in all coordinates changed their barriers by about 20% of their mean, and lowered 5 by over 0.1 eV. In a small cell, VASP's HSE06 repeated 172 sums of the two relaxation energies to 0.3% of their mean in the wider gaps, and to 0.5% in the narrower. In one more it ended in another electronic state, and was 55% higher. A barrier that rests on an extended curve is rough. Searching 47 defects again, with three times the random moves, found a state that was over 0.1 eV lower at 5 of their 154 stable charges (3%), all in oxides.", "definitions": "Q is the mass-weighted distance along the straight line from the higher charge's minimum (x = 0) to the lower's (x = 1). A charge's relaxation energy is its energy at the other's structure above its own minimum. Its phonon energy is from the cell's curvature along Q about that minimum, and its Huang–Rhys factor counts the phonons in its relaxation. A barrier on the curves is the least classical energy at which the two states meet, with the carrier at its band's edge. Tunnelling or a crossing off the line can make a real activation energy far lower, and a repulsive centre's field adds to it. Marcus's is (released − λ)²/4λ, for the mean relaxation energy λ, where the two are within twofold. A capture is inverted if it releases more than the final charge's relaxation energy. Light's energies are vertical ones, between the level and that band's edge. They're given where they lie in the gap and both charges keep the carrier on the defect, and don't show that it glows. A width is at half height, for a Gaussian. It takes one vibration along the line for all those in the cell, and so is narrower than they would give wherever soft and stiff ones both take part. A cross-section is for direct capture by many phonons alone, into one final structure, and is the coefficient over √(3kT/m), with the density-of-states mass. It leaves out capture through excited or hydrogen-like states, other vibrations, Auger capture and light, so a real one can be far larger. The carrier is taken to be in its band, though many oxides trap holes by themselves. A host's atom between the sites, with an empty site beside it, has sometimes just swung aside by about 1 Å, with its bonds whole. A small v is a vacancy.", "band_gap_eV": {"HSE06": 5.59, "DD-r²SCAN": 6.65, "HISS": 6.62, "r²SCAN": 4.91}, "level_above_valence_band_eV": {"HSE06": 3.35, "DD-r²SCAN": 3.79, "HISS": 3.74, "r²SCAN": 2.85}, "distance_between_the_minima_u½Å": {"HSE06": 2.04, "DD-r²SCAN": 1.94, "HISS": 1.98, "r²SCAN": 1.94}, "longest_move_of_an_atom_Å": {"HSE06": 0.13, "DD-r²SCAN": 0.12, "HISS": 0.12, "r²SCAN": 0.12}, "part_of_each_relaxation_energy_from_ions_beyond_the_cell_eV": 0.2, "states": [{"charge": 2, "net_spin_μB": 0, "structure_in_HSE06": "One Ta lies on a 4-fold site of Al, with 4 N at 1.93 to 1.94 Å.", "relaxation_energy_eV": {"HSE06": 0.86, "DD-r²SCAN": 0.9, "HISS": 0.93, "r²SCAN": 0.82}, "phonon_energy_meV": {"HSE06": 38, "DD-r²SCAN": 41, "HISS": 41, "r²SCAN": 39}, "Huang_Rhys_factor": {"HSE06": 19.0, "DD-r²SCAN": 19.0, "HISS": 19.0, "r²SCAN": 18.0}}, {"charge": 1, "net_spin_μB": 1, "structure_in_HSE06": "One Ta lies on a 4-fold site of Al, with 5 N at 1.96 to 2.78 Å.", "relaxation_energy_eV": {"HSE06": 0.81, "DD-r²SCAN": 0.86, "HISS": 0.89, "r²SCAN": 0.78}, "phonon_energy_meV": {"HSE06": 35, "DD-r²SCAN": 38, "HISS": 38, "r²SCAN": 36}, "Huang_Rhys_factor": {"HSE06": 19.0, "DD-r²SCAN": 19.0, "HISS": 20.0, "r²SCAN": 18.0}}], "electron_capture": {"reaction": "Ta_Al(+2) + e⁻ → Ta_Al(+1)", "centre": "attractive", "energy_released_eV": {"HSE06": 2.25, "DD-r²SCAN": 2.85, "HISS": 2.88, "r²SCAN": 2.05}, "barrier_rests_on_an_extended_curve_in": "HSE06, DD-r²SCAN, HISS and r²SCAN", "Marcus's_barrier_eV": {"HSE06": 0.6, "DD-r²SCAN": 1.11, "HISS": 1.07, "r²SCAN": 0.49}, "emitted_light_eV": {"HSE06": 1.44, "DD-r²SCAN": 2.0, "HISS": 1.99, "r²SCAN": 1.28}, "its_width_at_0_K_eV": {"HSE06": 0.47, "DD-r²SCAN": 0.5, "HISS": 0.5, "r²SCAN": 0.47}, "absorbed_light_that_frees_the_carrier_eV": {"HSE06": 3.1, "DD-r²SCAN": 3.75, "HISS": 3.8, "r²SCAN": 2.87}, "doubts_on_the_cross_section": "An attractive centre often captures much faster through its hydrogen-like states.", "direct_multiphonon_cross_section_at_300_K_cm²": {"HSE06": 1.2e-20, "DD-r²SCAN": 2.6e-24, "HISS": 4.4e-24, "r²SCAN": 1e-19}, "its_range_among_the_hybrids_in_decades": 3.7, "in_HSE06": {"coupling_eV_per_u½Å": 0.0061, "coupling_taken_at": "Ta_Al(+1)", "Sommerfeld_factor_at_300_K": 22.0, "coefficient_at_300_K_cm³_per_s": 2.6e-13, "cross_section_cm²": {"150 K": 6.9e-21, "450 K": 3.5e-20}, "its_activation_energy_near_300_K_eV": 0.05}}, "hole_capture": {"reaction": "Ta_Al(+1) + h⁺ → Ta_Al(+2)", "centre": "repulsive", "energy_released_eV": {"HSE06": 3.35, "DD-r²SCAN": 3.79, "HISS": 3.74, "r²SCAN": 2.85}, "barrier_on_the_curves_eV": {"DD-r²SCAN": "over 2.5", "HISS": "over 2.5"}, "Marcus's_barrier_eV": {"HSE06": 1.9, "DD-r²SCAN": 2.43, "HISS": 2.21, "r²SCAN": 1.33}, "emitted_light_eV": {"HSE06": 2.49, "DD-r²SCAN": 2.9, "HISS": 2.81, "r²SCAN": 2.03}, "its_width_at_0_K_eV": {"HSE06": 0.5, "DD-r²SCAN": 0.52, "HISS": 0.53, "r²SCAN": 0.5}, "absorbed_light_that_frees_the_carrier_eV": {"HSE06": 4.15, "DD-r²SCAN": 4.65, "HISS": 4.63, "r²SCAN": 3.63}, "doubts_on_the_cross_section": "In HSE06 the capture releases over three times its relaxation energy, where one vibration gives far too little, and other routes usually take over. The coupling along the line is very weak, as it is where symmetry forbids it, so other vibrations, or a band just past the edge, may carry the capture. The coupling is that of one of several orbitals of nearly the same energy, so the carrier's own may differ.", "direct_multiphonon_cross_section_at_300_K_cm²": {"HSE06": "under 1e-24", "DD-r²SCAN": "under 1e-24", "HISS": "under 1e-24", "r²SCAN": "under 1e-24"}, "in_HSE06": {"coupling_eV_per_u½Å": 0.0013, "coupling_taken_at": "Ta_Al(+2)", "Sommerfeld_factor_at_300_K": 0.0011}}, "agreement_between_methods": {"the_level_lies": {"in the gap's upper half": "HSE06, DD-r²SCAN, HISS and r²SCAN"}, "the_lower_barrier_on_the_curves_is": {"the electron's": "HSE06, DD-r²SCAN, HISS and r²SCAN"}, "the_electron's_capture_is": {"inverted": "HSE06, DD-r²SCAN, HISS and r²SCAN"}, "the_hole's_capture_is": {"inverted": "HSE06, DD-r²SCAN, HISS and r²SCAN"}, "range_of_λ_among_the_hybrids_as_percent_of_its_mean": 9}, "atoms_in_HSE06": {"orbital_that_takes_the_carrier": "By Löwdin's projections at x = 0.5 and one k-point, which can make like atoms differ, it has 70% on Ta1 (mostly d) and 5% on N1 (mostly p), and 1% on the half of the atoms that is furthest from the defect.", "bonds_and_near_distances_that_change_most_Å_from_+2_to_+1": ["N5–Ta1 2.946 → 2.781", "N4–Ta1 1.943 → 2.076", "N1–Ta1 1.933 → 2.027", "Al1–N1 1.965 → 1.905", "Al3–N4 1.965 → 1.909", "Al2–N4 1.966 → 1.910"], "columns": "atom | place at x = 0, in Å from the defect's middle | move to x = 1, in Å | moments at x = 0 and 1, in μB | Bader charges likewise", "nearest_atoms": ["Ta1 | 0.00 0.00 0.00 | 0.06 -0.03 -0.11 | 0.00 0.66 | 2.60 2.25", "N1 | -1.61 0.93 -0.54 | -0.05 0.03 -0.01 | 0.00 0.05 | -2.15 -2.25", "N2 | 1.61 0.93 -0.54 | 0.06 0.07 0.00 | 0.00 0.02 | -2.15 -2.22", "N3 | 0.00 -1.86 -0.54 | -0.03 -0.09 0.00 | 0.00 0.02 | -2.15 -2.22", "N4 | 0.00 0.00 1.94 | 0.01 -0.01 0.02 | 0.00 0.04 | -2.15 -2.26", "N5 | 0.00 0.00 -2.95 | 0.00 0.00 0.05 | 0.00 0.01 | -2.47 -2.46", "Al1 | -1.59 0.92 -2.51 | -0.02 0.01 0.05 | 0.00 0.01 | 2.49 2.48", "Al2 | 0.00 -1.85 2.59 | 0.00 0.04 -0.02 | 0.00 0.01 | 2.48 2.48", "Al3 | 1.61 0.93 2.59 | -0.03 -0.02 -0.02 | 0.00 0.01 | 2.48 2.48"]}, "curves_in_HSE06": {"columns": "x | Q in u½Å | the cell's energy in eV above its own minimum, of Ta_Al(+2) | of Ta_Al(+1). Brackets mark a point that the curve leaves out, as one charge's electrons are changing their state there or before it, and a dash one that wasn't obtained.", "points": ["-1.78 | -3.63 | 2.619 | –", "-1.33 | -2.73 | 1.416 | –", "-0.90 | -1.83 | 0.615 | –", "-0.45 | -0.92 | 0.150 | (1.215)", "0.00 | 0.00 | 0.000 | 0.607", "0.25 | 0.51 | 0.044 | 0.345", "0.50 | 1.02 | 0.170 | 0.153", "0.75 | 1.53 | 0.376 | 0.038", "1.00 | 2.04 | 0.656 | 0.000", "1.48 | 3.02 | 1.383 | 0.139", "2.00 | 4.08 | 2.435 | 0.597", "2.53 | 5.17 | 3.781 | 1.396", "3.10 | 6.33 | 5.475 | 2.597"]}, "host_crystal": {"primitive_cell_Å": ["3.1071 0.0000 0.0000", "-1.5536 2.6908 0.0000", "0.0000 0.0000 4.9789"], "supercell_matrix": [[-4, 0, 0], [1, -2, 2], [2, 5, 0]], "nearest_image_Å": 12.4, "means_over_directions_in_r²SCAN": {"optical_permittivity": 4.24, "static_permittivity": 8.23, "mean_longitudinal_optical_phonon_meV": 113}, "masses_of_one_band_and_valley_in_HSE06": {"electron": {"density_of_states": 0.3, "harmonic_mean": 0.3}, "hole": {"density_of_states": 1.6, "harmonic_mean": 0.64}}}, "run_times": ["HSE06 relaxation and search for lower electronic states in our DFT code, 3 runs (160 atoms): 20 to 23 s each on one H100.", "HSE06 in our DFT code: both charges' relaxations, the points of both curves, and the searches for lower electronic states (160 atoms): 136 s on one H100.", "HSE06 relaxation of the perfect supercell, and band edges in the primitive cell, in our DFT code (160 atoms): 16 s on one H200.", "HSE06 electron–phonon couplings with the band edges in our DFT code (160 atoms): 138 s on one H100.", "DD-r²SCAN in our DFT code: both charges' relaxations, the points of both curves, and the searches for lower electronic states (160 atoms): 176 s on one H100.", "DD-r²SCAN relaxation of the perfect supercell, and band edges in the primitive cell, in our DFT code (160 atoms): 17 s on one H200.", "HISS in our DFT code: both charges' relaxations, the points of both curves, and the searches for lower electronic states (160 atoms): 218 s on one H100.", "HISS relaxation of the perfect supercell, and band edges in the primitive cell, in our DFT code (160 atoms): 34 s on one H200.", "r²SCAN in our DFT code: both charges' relaxations, the points of both curves, and the searches for lower electronic states (160 atoms): 512 s on 32 vCPUs (AMD EPYC 9755).", "r²SCAN relaxation of the perfect supercell, and band edges in the primitive cell, in our DFT code (160 atoms): 12 s on one H200."]}